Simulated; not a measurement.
{"formula": "GdRh3Si2", "space_group": "P6/mmm", "property": "magnetic moments under pressure", "method": {"name": "r²SCAN, from cells of slightly less and more volume with the shape and atoms relaxed, at 0 K", "program": "dft", "known_error": "In our tests of r²SCAN on three strongly magnetic metals, the net moment's fall with pressure was within 12% of the measured one in two of them, but three times too small in YFe₂, and in 29 crystals whose d ln m/d ln V was 1 or more, another meta-GGA found no magnetic order in half, and typically differed by a factor of two in the rest."}, "notes": ["The remaining notes are on the crystal's structure and ground state.", "A real form can lie above another if it is made at high pressure or temperature. DFT can also misrank two forms, as r²SCAN puts rutile above anatase, and hcp Co above bcc.", "r²SCAN can choose the wrong magnetic order in a metal."], "structure": {"cell": {"a": 5.518, "c": 3.639}, "sites": [["Gd", "1a", 0, 0, 0], ["Rh", "3g", 0.5, 0, 0.5], ["Si", "2c", "1/3", "2/3", 0]], "relaxed_in": "r²SCAN", "starting_structure": "a calculated one from the Materials Project"}, "values": {"log_moment_slope_with_log_volume": 0.08, "hydrostatic_bulk_modulus_GPa": 186}, "ground_state": {"method": "r²SCAN", "program": "dft", "energy_above_hull_meV_per_atom": 51, "magnetic_order": "ferromagnetic"}, "notes_on_the_results": {"notes": ["With 2% less and more volume (steps of 0.02 in ln V), and the shape and atoms relaxed, in the same magnetic order, the pressure changes by +3.89 and −3.55 GPa, which is a bulk modulus of 186 GPa. Each 1% of volume changes a by 0.38% and c by 0.23%.", "The integral of the spin density's size, which is 1.24 μB per atom, changes by −0.16% when squeezed and by +0.17% when stretched, so d ln m/d ln V is 0.08. The net moment changes by −0.005 and +0.006 μB per formula unit.", "The remaining notes are on the crystal's structure and ground state.", "The crystal lies 51 meV per atom above another structure of this formula, one built by analogy with a form of CeRh₃Si₂, in space group Imma."]}, "run_times": {"this_property": ["r²SCAN relaxation in a fixed cell, 5 runs (6 atoms, 1,134 k-points, spin-polarised, 1 step): 10 to 13 s each on 16 vCPUs (AMD EPYC), summing to 54 s."]}}